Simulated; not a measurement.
{"formula": "Sr2Al2O5", "space_group": "Ima2", "property": "point defect", "of": {"defect": "F on O's site", "site": ["O", "8c", 0.1414, 0.0489, 0.4858]}, "method": {"name": "r²SCAN supercell at one k-point, searched from several starting structures in PBEsol, corrected for its size, and set against HSE06's band edges", "program": "VASP 6.6.1, with our DFT code for the band edges and the permittivity, and pydefect 0.10.1 for the correction", "known_error": "Twenty donors' levels were 0.15 eV from measured ones on average, but the seven deeper than 0.1 eV were 0.4 off and the worst 1.4; formation energies were 0.5 eV off for Schottky and Frenkel pairs, nearly all in halides, and a like calculation of neutral oxygen vacancies was 0.8 eV off."}, "notes": ["The remaining notes are on the crystal's structure and ground state.", "The gap in r²SCAN is typically 20 to 30% too narrow, by our tests."], "caution": "Some of these results are doubtful; see the notes after them.", "values": {"host_band_gap_eV": 4.57, "stable_charges": [1], "further_charges_may_be_stable": true, "transition_levels": [], "formation_energy_with_fermi_level_at_valence_band_top_eV": {"+1": -2.57}, "formation_energy_with_fermi_level_in_mid_gap_eV": -0.29, "growth_for_these_energies": {"favours_the_defect": "most", "chemical_potentials_from_elements_at_0_K_eV": {"F": -6.13, "O": -5.2}, "in_equilibrium_with": ["the phases into which the crystal would decompose, in its place", "solid Sr₃Al₄O₉ (structure by analogy)", "solid Sr₁₀Al₆O₁₉ from the Materials Project", "solid Sr₆Al₇O₁₆ (structure by analogy)", "solid Sr₃AlO₄F from the Materials Project"]}}, "structure": {"cell": {"a": 14.867, "b": 5.547, "c": 5.423}, "sites": [["Sr", "8c", 0.1116, 0.0122, 0], ["Al", "4a", 0, 0, 0.4963], ["Al", "4b", 0.25, 0.572, 0.0237], ["O", "4b", 0.25, 0.6739, 0.33], ["O", "8c", 0.0072, 0.7478, 0.2474], ["O", "8c", 0.1414, 0.0489, 0.4858]], "relaxed_in": "r²SCAN", "starting_structure": "a calculated one from the Alexandria database"}, "ground_state": {"method": "r²SCAN", "program": "our DFT code", "energy_above_hull_meV_per_atom": 52, "magnetic_order": "none"}, "notes_on_the_results": {"notes": ["Charges from +1 to −1 were calculated, in a supercell of 90 atoms whose images lie 11.4 Å apart. There, at one mean-value k-point, away from Γ, VASP relaxed 13 defect structures with PBEsol, and then, with r²SCAN, the best at each charge that the defect held. A relaxation stops, often at its first step in the second functional, once it is predicted to gain under 4 meV more in the first or 8 meV in the second, and that gain is counted. One that runs out of steps may have up to 50 meV left. The size correction (after Kumagai and Oba) uses a static permittivity of 11 to 21 by axis. Of three sites it is on the one that is lowest at a charge of +1, by 0.02 and 1.15 eV in PBEsol. Its other charges were started only there, and on another site its levels may differ.", "Aligned by the mean electrostatic potential, HSE06's valence-band top lies 0.83 eV below r²SCAN's, and its conduction-band bottom 0.19 eV above r²SCAN's, whose gap is 3.55 eV with the supercell's settings. Unless it is said below, a deep level stays put while those edges move, so its depth changes by that edge's shift.", "At a charge of +1, it has 1 Al at 1.72 Å and 1 Sr at 2.41 Å, where O had 2 Al at 1.76 to 2.12 Å and 1 Sr at 2.48 Å (of which 1 Al is now 3.19 Å away), and lies 0.8 Å off the site. At a charge of −1, it has 2 Al at 1.89 to 2.31 Å and 4 Sr at 2.59 to 2.76 Å, where O had 2 Al at 1.76 to 2.12 Å and 3 Sr at 2.48 to 2.83 Å, and lies 0.5 Å off the site.", "These energies put the crystal 52 meV per atom above its competing phases of other formulas, so it is taken as level with them, which narrows the chemical potentials' range or fixes them.", "These further numbers aren't settled. A state at a charge of 0 isn't counted, since a carrier might trap itself more deeply. If it is counted, then by r²SCAN's own states, at +1, 0 and −1, the metastable (+1/0) lies 0.61 eV below the conduction-band bottom. At a charge of 0 the search for a trapped electron found one that is bound by 0.86 eV, but only 20% of it lies on its leading atom. The distortion that traps the electron costs 2.22 eV, so that its light would peak at 1.49 eV.", "At a charge of −1, but for the move of the conduction-band bottom to HSE06's, electrons are bound hardly more deeply than in the perfect crystal, if at all, and may lie on the host. So that charge isn't counted. Whether a charge more negative than +1 is stable isn't known, since that turns on an energy that this method can't give.", "These numbers aren't settled, and are only for information. With the Fermi level at the valence-band top, the formation energy came out at 5.12 eV at a charge of −1. Counted from the valence-band top, the runs put the level (+1/−1) at 3.85 eV.", "F₂ and O₂ are taken as no richer than at 1000 K and 1 bar, and all else is at 0 K. With the Fermi level less than 2.57 eV above the valence-band top its energy is below zero, so it would form until it had pushed the Fermi level back. No growth is in equilibrium with so unstable a crystal. Its own atoms' chemical potentials are on average 0.05 eV higher than those that are used, and one element's may be many times that, which would shift the formation energies, but not the levels.", "Only the nearest neighbours are listed, so longer bonds may be left out. HSE06 often makes so wide a gap too narrow, by a few tenths of an eV or, in the widest, by over 2 eV, so levels may lie further from one edge or both than is given, and one just inside the true gap may be missed. The edges' error also passes into the formation energies of charged states, and of those with a shallow or localised carrier."]}, "run_times": {"this_property": ["Our DFT code, r²SCAN single point (18 atoms, 36 k-points): 7 s on 4 vCPUs (AMD EPYC 9R45).", "Our DFT code, HSE06 single point (18 atoms, 32 k-points): 43 s on 16 vCPUs (Intel Xeon).", "Our DFT code, r²SCAN single point with band energies (18 atoms, 128 k-points, bands at 4 k-points): 37 s on 4 vCPUs (Intel Xeon Platinum 8259CL).", "Our DFT code, r²SCAN DFPT Γ-point phonons, permittivity and Born charges with their ground state (18 atoms, 36 k-points, further k-points of its own for the field's response): 77 s on 4 vCPUs (AMD EPYC).", "pydefect, finite-size charge corrections, 15 runs: 2 to 3 s each on 4 vCPUs (AMD EPYC), summing to 35 s.", "Its runs, timed or not, include those on the perfect crystal, and any on an element, but not those behind its hull of competing phases."]}}